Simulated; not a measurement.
{"formula": "PbB4O7", "space_group": "Pmn2_1", "property": "point defect", "of": {"defect": "interstitial B"}, "method": {"name": "HSE06 supercell at one k-point, with the atoms held where r²SCAN left them after a search in PBEsol, and corrected for its size", "program": "VASP 6.6.1, with our DFT code for the band gap and the permittivities, and pydefect 0.10.1 for the correction"}, "notes": ["Charges from +3 to +1 were calculated, in a supercell of 120 atoms whose images lie 9.6 Å apart. There, at one mean-value k-point, away from Γ, VASP relaxed six defect structures with PBEsol, and then, with r²SCAN, the best at each charge that the defect held. A relaxation stops, often at its first step in the second functional, once it is predicted to gain under 4 meV more in the first or 8 meV in the second, and that gain is counted. One that runs out of steps may have up to 50 meV left. The size correction (after Kumagai and Oba) uses a static permittivity of 12 to 22 by axis.", "Each charge's spin was chosen at a k-point that splits degenerate levels, and in PBEsol unless another came close there, so a higher one may be the true one. Only its likeliest places were calculated, so a lower one may have been missed. Only the nearest neighbours are listed, so longer bonds may be left out.", "In such a compound of Pb, HSE06's gap may be too wide as well as too narrow, and the levels' depths err with it.", "The remaining notes are on the crystal's structure and ground state.", "The gap in r²SCAN is typically 20 to 30% too narrow, by our tests.", "With spin–orbit coupling a gap in r²SCAN is usually too narrow, so it needn't be nearer the real one than the gap without."], "caution": "Some of these results are doubtful; see the notes after them.", "structure": {"cell": {"a": 10.858, "b": 4.46, "c": 4.249}, "sites": [["Pb", "2a", 0, 0.1962, 0], ["B", "4b", 0.1221, 0.6741, 0.4926], ["B", "4b", 0.2485, 0.8233, 0.9653], ["O", "2a", 0, 0.7641, 0.3852], ["O", "4b", 0.1367, 0.7304, 0.8245], ["O", "4b", 0.1446, 0.3609, 0.419], ["O", "4b", 0.2194, 0.872, 0.3197]], "relaxed_in": "r²SCAN", "starting_structure": "a measured one from the Crystallography Open Database"}, "values": {"host_band_gap_eV": 5.63, "stable_charges": [3, 2, 1, 0], "further_charges_may_be_stable": true, "transition_levels": [{"charges": "+3/+2", "above_valence_band_eV": 3.59, "below_conduction_band_eV": 2.04}, {"charges": "+2/+1", "above_valence_band_eV": 4.14, "below_conduction_band_eV": 1.49}, {"charges": "+1/0", "above_valence_band_eV": null, "below_conduction_band_eV": null}]}, "ground_state": {"method": "r²SCAN", "program": "our DFT code", "energy_above_hull_meV_per_atom": 0, "magnetic_order": "none"}, "notes_on_the_results": {"notes": ["VASP then ran HSE06 on three of the defect's structures and on the perfect cell, with the atoms held. Those are the states that were stable in r²SCAN or might become so, and the hybrid hasn't tested any other charge. The valence-band top is the perfect cell's highest level, moved by r²SCAN's step from its k-point to the true top, and the gap of 5.6 eV is HSE06's by our DFT code. These values leave out spin–orbit coupling, which narrows the ground state's gap by 0.58 eV.", "As the Fermi level rises through the gap, the defect's charge goes from +3 to +2, then +1, then 0. (+3/+2) lies 3.59 eV above the valence-band top and 2.04 eV below the conduction-band bottom. (+2/+1) lies 4.14 eV above the valence-band top and 1.49 eV below the conduction-band bottom. (+1/0) isn't settled: at a charge of 0, its electron might trap itself in so polar a crystal, and no distortion that would trap it was calculated. It isn't known whether the defect can turn negative.", "Counting from the valence-band top, the study from r²SCAN's energies, in the same gap, has (+3/+2) at 3.58 eV; (+2/+1) at 4.25 eV; (+1/0) not settled.", "At a charge of +3, it has 3 O at 1.41 Å. At a charge of +2, with one unpaired electron and 69% of the atoms' spin on one B and one Pb, it has 3 O at 1.47 to 1.51 Å. At a charge of +1, it has 3 O at 1.51 to 1.60 Å."], "on_the_method": {"known_error": "This sort of defect wasn't checked systematically, but donors' levels deeper than 0.1 eV were 0.3 eV from measured ones on average, and anion vacancies' 0.5 eV."}}, "run_times": {"this_property": ["Our DFT code, r²SCAN single point (24 atoms, 60 k-points): 11 s on 4 vCPUs (AMD EPYC).", "Our DFT code, HSE06 single point with band energies (24 atoms, 36 k-points, bands at 3 k-points): 42 s on 16 vCPUs (AMD EPYC).", "Our DFT code, r²SCAN single point with band energies (24 atoms, 147 k-points, bands at 4 k-points): 23 s on 4 vCPUs (Intel Xeon).", "Our DFT code, r²SCAN DFPT Γ-point phonons, permittivity and Born charges with their ground state (24 atoms, 60 k-points, further k-points of its own for the field's response): 50 s on 16 vCPUs (AMD EPYC).", "pydefect, finite-size charge corrections, 12 runs: 1 to 3 s each on 4 vCPUs (AMD EPYC), summing to 20 s.", "Its runs, timed or not, include those on the perfect crystal, and the semilocal search for the defect's structures."]}}